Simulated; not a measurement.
{"defect": "interstitial H", "place": "1.3 Å from the electrode's outer plane at interface 1", "stack": "monoclinic HfO₂(010) between W(110) electrodes with 5.6 more O per nm²", "series": ["Interstitial H, in a stack of monoclinic HfO₂(010) between W(110) electrodes with 5.6 more O per nm², by its depth", "Interstitials at interface 1, in a stack of monoclinic HfO₂(010) between W(110) electrodes with 5.6 more O per nm², by the element", "Interstitial H at the interface, for monoclinic HfO₂ between electrodes, by the electrode"], "model": "The clean cell has 255 atoms and an area of 107 Å², with sides of 10.6 and 10.2 Å. It repeats the electrode and the oxide with no vacuum, so it's a shorted capacitor with two interfaces, whose outer planes of metal are 21.5 Å apart. The electrode is 5 atomic planes of bcc W(110). It's strained by +1.9% and −1.6% in the plane, to fit the oxide, which has r²SCAN's lattice. The oxide has 6 O atoms beyond its formula for each interface. From interface 1 to 2, its planes of 8 cations have 14, 16, 16, 16, 16, 16, 16 and 14 O atoms before, between and after them. The learned potential PET-MAD annealed its faces from 2200 K, with springs that kept the electrode whole and the layers from mixing. r²SCAN took the lowest of 3 such stacks, tried 28 local disturbances on it (none of the last round lowered it by over 0.06 eV), and relaxed its atoms and period. It is one model, and a real interface has many structures.", "method": "Plane-wave PAW DFT, with waves that fade out about a cutoff of 510 eV and end at 561, a shifted 2×2×1 k-mesh and 0.2 eV of Gaussian smearing, extrapolated to none. The meta-GGA r²SCAN relaxed all the atoms. The screened hybrid HSE06, the meta-GGA LAK and the GGA PBEsol are single points on its structures. Each functional's last run had a search for lower electronic states, and a free spin unless a note says otherwise. A hybrid gives the oxide the widest gap of these, and is the least suited to the metal. The learned potential PET-MAD tried it in 14 voids of this region, and relaxed 27 more starts around the best. r²SCAN relaxed 4 of the resulting forms. Before r²SCAN's lowest form was chosen, another learned potential relaxed 64 distortions of the best so far, and r²SCAN relaxed 3 of the new forms that it gave. The lattice is the clean stack's. Every formation energy includes r²SCAN's step to a 4×4×1 mesh, which is +0.00 eV. The oxide's band edges are its bulk's in the same functional, lined up by the potential at its inner atoms. The cell is neutral, so any charge on the defect comes from the electrodes, whose Fermi level sets it. Every value is for this cell's 9.4 × 10¹³ defects per cm², with no correction to a lone defect. Inside the oxide that density favours smaller charges, lowers a positive defect's levels and raises a negative one's. No value has vibrations or temperature.", "known_errors": "Against 10 measured barriers for electrons, in stacks with stoichiometric interfaces, HSE06 was 1.34 eV off on average (42% of their size), mostly too low. That failed our check, as it did no better between like cases than predicting no change. Against 8 measured barriers for electrons, in stacks with oxidised interfaces, HSE06 was 0.80 eV off on average (25% of their size), mostly too low. That failed our check, as it did no better between like cases than predicting no change. A defect's shift of the barrier had the measured sign in 9 of 9 cases in HSE06, as a median over sites, though 7 of those medians were under 0.1 eV. No formation energy or size of a shift was checked. Where this model's barriers differ from a real gate's, a defect inside the oxide can take another charge there, and its energy differs by about its charge times that. In r²SCAN, doubling the cell's area (at one k-point) lowered the formation energies of charged defects inside the oxide by 0.07 to 0.21 eV in HfO₂ (four cases, averaging 3.5% of their mean size) and by 0.4 to 0.5 eV in SiO₂ (three, 23%). It moved two in amorphous Al₂O₃ by −0.1 and +0.7 eV, the second of which had rebuilt the small cell's glass, and two at an interface by up to 0.06 eV. A harder search, from other random starts, agreed within 0.02 eV in 22 of 23 sampled cases, and lowered one O vacancy in a glass by 1.4 eV (23%). Both used only PET-MAD. Further starts from another learned potential lowered 5 of 50 cases by over 0.1 eV, by a median of 0.4 eV (19%) and up to 4.8, and the method says whether this case had those. No search annealed, so a lower form can still be missed, above all in a glass.", "conventions": "A formation energy exchanges atoms with H₂ molecules. Edges and peaks count from the Fermi level, and the near atoms' places from the defect, with z rising through the oxide from interface 1 to 2. The barrier runs from the Fermi level to the oxide's conduction edge. The bands' shift fades towards a far electrode because the two are shorted. The barrier's shift follows that of the bands back to the nearer interface, and a positive one raises the electrode's effective work function. A peak is one in the density of Kohn–Sham states on the oxide's atoms near the defect, between −5 and +2.8 eV, and isn't a charge transition level. An orbital of both spins that lay wholly on those atoms would count as two states.", "formation_energy_eV": {"HSE06": -0.62, "LAK": -0.54, "r²SCAN": -0.55, "PBEsol": -0.62}, "electron_barrier_of_the_clean_interface_eV": {"HSE06": 1.46, "LAK": 1.19, "r²SCAN": 1.08, "PBEsol": 0.84}, "shift_of_that_barrier_eV": {"HSE06": -0.03, "LAK": -0.02, "r²SCAN": -0.02, "PBEsol": -0.03}, "agreement_of_the_functionals": {"formation_energy": "the same sign in all, with a spread of 0.08 eV, or 14% of its mean size", "shift_of_the_barrier": "within 0.02 eV of zero in some, with a spread of 0.01 eV"}, "relaxed_structure": {"r²SCAN": {"bonds_angstrom": {"H256": {"W71": 1.9, "W70": 1.9, "Hf84": 2.15}}, "new_bonds_between_host_atoms_angstrom": {"W69–O78": 2.34}, "largest_move_of_a_host_atom_angstrom": {"within 5 Å": 0.36, "beyond": 0.05}, "near_atoms_angstrom": {"H256": [0.0, 0.0, 0.0], "W71": [0.16, 1.29, -1.39], "W70": [-0.07, -1.37, -1.32], "Hf84": [1.36, -0.94, 1.38], "O247": [-2.17, 0.42, 0.73], "O78": [0.0, -2.38, 0.49], "O244": [2.57, 0.43, 0.42], "O80": [-0.5, 2.8, 0.22], "W75": [-2.56, 0.47, -1.3], "W66": [2.61, -0.81, -1.31], "O92": [1.48, 0.9, 2.54], "O96": [0.16, -1.67, 2.97], "Hf88": [-2.04, 2.04, 1.88], "O249": [2.68, -2.21, 0.4], "W67": [2.85, 1.87, -1.19], "O82": [-2.75, -2.26, 0.67], "O104": [-1.15, 0.96, 3.39]}}}, "other_minima_without_the_electronic_search": {"r²SCAN": [{"eV_higher": 0.32, "bonded_to": "three W"}, {"eV_higher": 0.87, "bonded_to": "three W"}, {"eV_higher": 1.39, "bonded_to": "one O"}]}, "electrons": {"HSE06": {"oxide_edges_nearest_the_defect_in_the_clean_stack_eV": {"valence": -4.23, "conduction": 1.46}, "those_edges_as_the_layer_of_defects_shifts_them_eV": {"valence": -4.24, "conduction": 1.44}, "peaks_that_it_adds_in_that_gap": "none found", "bader_electrons_gained_by_the_electrode": -0.48, "bader_charges": {"H256": -0.5, "W71": 0.34, "W70": 0.42, "Hf84": 2.61}, "their_changes_from_the_clean_stack": {"W71": 0.14, "W70": 0.12, "Hf84": 0.0}, "spin_on_the_near_atoms_muB": 0.0, "shift_of_the_oxide's_bands_eV_by_distance_from_that_interface": {"5 Å": -0.02, "8 Å": -0.02, "11 Å": -0.01, "14 Å": 0.0, "17 Å": 0.0}}, "LAK": {"oxide_edges_nearest_the_defect_in_the_clean_stack_eV": {"valence": -3.62, "conduction": 1.19}, "those_edges_as_the_layer_of_defects_shifts_them_eV": {"valence": -3.63, "conduction": 1.17}, "peaks_that_it_adds_in_that_gap": "none found", "bader_electrons_gained_by_the_electrode": -0.52, "bader_charges": {"H256": -0.56, "W71": 0.35, "W70": 0.44, "Hf84": 2.62}, "their_changes_from_the_clean_stack": {"W71": 0.14, "W70": 0.13, "Hf84": 0.01}, "spin_on_the_near_atoms_muB": 0.0, "shift_of_the_oxide's_bands_eV_by_distance_from_that_interface": {"5 Å": -0.02, "8 Å": -0.01, "11 Å": -0.01, "14 Å": 0.0, "17 Å": 0.0}}, "r²SCAN": {"oxide_edges_nearest_the_defect_in_the_clean_stack_eV": {"valence": -3.5, "conduction": 1.08}, "those_edges_as_the_layer_of_defects_shifts_them_eV": {"valence": -3.52, "conduction": 1.06}, "peaks_that_it_adds_in_that_gap": "none found", "bader_electrons_gained_by_the_electrode": -0.48, "bader_charges": {"H256": -0.51, "W71": 0.34, "W70": 0.42, "Hf84": 2.56}, "their_changes_from_the_clean_stack": {"W71": 0.14, "W70": 0.12, "Hf84": 0.0}, "spin_on_the_near_atoms_muB": 0.0, "shift_of_the_oxide's_bands_eV_by_distance_from_that_interface": {"5 Å": -0.02, "8 Å": -0.01, "11 Å": -0.01, "14 Å": 0.0, "17 Å": 0.0}}, "PBEsol": {"oxide_edges_nearest_the_defect_in_the_clean_stack_eV": {"valence": -3.14, "conduction": 0.84}, "those_edges_as_the_layer_of_defects_shifts_them_eV": {"valence": -3.16, "conduction": 0.82}, "peaks_that_it_adds_in_that_gap": "none found", "bader_electrons_gained_by_the_electrode": -0.43, "bader_charges": {"H256": -0.46, "W71": 0.32, "W70": 0.4, "Hf84": 2.44}, "their_changes_from_the_clean_stack": {"W71": 0.13, "W70": 0.12, "Hf84": 0.0}, "spin_on_the_near_atoms_muB": 0.0, "shift_of_the_oxide's_bands_eV_by_distance_from_that_interface": {"5 Å": -0.02, "8 Å": -0.02, "11 Å": -0.01, "14 Å": 0.0, "17 Å": 0.0}}}, "run_times": ["survey of an interstitial's places with the learned potential PET-MAD (256 atoms): 76 s on 16 vCPUs (Intel Xeon).", "search of the defect's forms with the learned potential PET-MAD (256 atoms): 282 s on 16 vCPUs (AMD EPYC).", "relaxation with r²SCAN, 8 runs (255 to 256 atoms): 265 to 824 s each on 16 vCPUs (AMD EPYC, Intel Xeon).", "single point with r²SCAN, 4 runs (255 to 256 atoms): 250 to 1,557 s each on 32 vCPUs (AMD EPYC, Intel Xeon).", "relaxations with a learned potential, and not DFT (256 atoms): 13 s on one shared H100.", "single point with HSE06, 2 runs (255 to 256 atoms): 220 to 286 s each on one H200.", "single point with LAK, 2 runs (255 to 256 atoms): 1,233 to 1,743 s each on 32 vCPUs (AMD EPYC).", "single point with PBEsol, 2 runs (255 to 256 atoms): 559 to 1,011 s each on 32 vCPUs (AMD EPYC)."]}